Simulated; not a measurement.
{"formula": "Nb3Rh2Au", "space_group": "P4/mmm", "property": "Bader charges", "method": {"name": "r²SCAN, with Bader's analysis of the density", "program": "our DFT code", "known_error": "In our tests on over 100 crystals, our DFT code's and VASP's mean charges of an element differed by 0.01 e in the median, and by about 0.3 e at most, in perchlorates, where our DFT code's match a calculation with all the electrons."}, "notes": ["A Bader charge is not an oxidation state: in a salt it's usually smaller, and in an alloy it also counts how the atoms share the space.", "Our own script averages the atoms' charges, and gives any maximum of the density on a bond between two like atoms of a non-metal or metalloid to those atoms.", "Electrons between the atoms, as in an electride, count as an atom's unless the density has a maximum there.", "The values leave out spin–orbit coupling."], "structure": {"cell": {"a": 2.841, "c": 12.042}, "sites": [["Nb", "1a", 0, 0, 0], ["Nb", "2g", 0, 0, 0.3193], ["Rh", "2h", 0.5, 0.5, 0.1619], ["Au", "1d", 0.5, 0.5, 0.5]], "relaxed_in": "r²SCAN", "starting_structure": "a calculated one from the Alexandria database"}, "values": {"mean_charges_e": {"Nb": 1.0, "Rh": -1.03, "Au": -0.94}, "mean_basin_volumes_Å3": {"Nb": 14.0, "Rh": 17.6, "Au": 20.2}}, "ground_state": {"method": "r²SCAN", "program": "our DFT code", "energy_above_hull_meV_per_atom": 13, "magnetic_order": "none"}, "run_times": {"this_property": ["Our DFT code, r²SCAN single point with Bader charges (6 atoms, 864 k-points): 18 s on 4 vCPUs (AMD EPYC)."]}}